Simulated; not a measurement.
{"film": "Rh", "face": "Rh(111)", "precursor": "Rh(MeCp)(chd)", "co_reactants": ["chd"], "abbreviations": {"MeCpH": "1-methylcyclopentadiene, C6H8", "MeCp": "methylcyclopentadienyl, C6H7", "chd": "1,3-cyclohexadiene, C6H8", "C6H6": "benzene, C6H6"}, "about": "A calculated cycle of thermal atomic layer deposition (ALD), in growth on one face of the film itself, so it says nothing of nucleation on another material. Its values are calculated, and use a measurement only where they say so. The precursor and the process may never have been tried, and volatility wasn't calculated. * marks an adsorbed species, (g) a gas and (s) a solid. Formulas show which atoms are joined, and no multiple bonds.", "caveat": "In rev-vdW-DF2's tests of this slab with Cl, CO and an adatom, a finer k-mesh than the energies' moved an energy of adsorption by up to 0.01 eV (0.6%), a wider cell (where the site was the same) by 0.04 eV (2.1%), and more held layers by 0.06 eV (3.0%), where the percentages are of those energies' mean size. The clean slab has no moment in rev-vdW-DF2, but r²SCAN+rVV10 has a magnetic state that is 3 meV an atom lower, which isn't used.", "series": ["Thermal ALD on Rh(111) with chd, in which the metal's precursor changes", "Thermal ALD on Rh(111) from Rh(MeCp)(chd), in which the co-reactant changes", "Thermal ALD from Rh(MeCp)(chd) and chd, in which the film or its face changes"], "conditions": "Rh(MeCp)(chd) at 10 Pa for 2 s, then chd at 100 Pa for 10 s, each followed by 5 s in vacuum.", "method": {"slab": "The slab was cut from the crystal at rev-vdW-DF2's lattice (a = 3.811 Å), and is 6.6 Å thick, with its lowest 50% of atoms held.", "dft": "Plane-wave PAW DFT in our DFT code. Each adsorbed fragment and each step was calculated alone on a slab about 11 to 14 Å wide. Learned potentials proposed poses and paths, and rev-vdW-DF2 gave the structures and the adsorbates' harmonic vibrations. r²SCAN+rVV10, optB88-vdW and RPBE are single points on those. optB88-vdW is close kin to rev-vdW-DF2, so their agreement shows little. RPBE has no dispersion, and can leave a molecule unbound on those structures, which acts as a false barrier to its landing, so its kinetics means little for bulky precursors. r²SCAN+rVV10 would make this slab a magnet, so for states with a moment it ran without spin, and rev-vdW-DF2's change with spin was added. ", "network": "The steps were listed by rule: the loss of each ligand, the scissions of small fragments, chosen transfers of H and of ligands, and the ways to volatile products. A step outside that list may be faster. A metal complex or silane that any of our cycles doses is taken only in the pose in which it lands, even where a step makes it on the face. Some have a form that is lower by 0.2 to about 2 eV, so such a step can be far too slow. A larger ligand breaks down only by the one or two routes that a rough search with the learned potential PET-MAD found easiest, and takes H in one order. That choice matters: for one Ru precursor, adding other cycles' carbon fragments cut the growth 7 to 600 times, and the precursor's own deposition thousands of times.", "rates": "Harmonic transition-state theory, on the adsorbates' own modes less a saddle's lowest, with those under 50 cm⁻¹ raised to that, and ideal gases with their full entropy. There's no tunnelling, and equivalent paths count once. Diffusion and a molecule's landing in its adsorbed state are assumed to have no barrier. An atom joins or leaves a solid, with no barrier, as a bare adatom. On a flat face a lone one usually lies well above the solid, so the last ligand may leave more easily at a real step or island. A metal atom can also do so with one of the face's O, as at a kink, and in a further run with one halogen. Either can give etching, which may or may not be real. Where DFT's layers of a compound film's own elements, or of Al or Zn, gather into islands, atoms also pass straight between those and the solids, which can speed etching as well as growth, though a step's values are a lone adatom's. Other atoms first have to leave theirs.", "simulation": "Our own mean-field rate equations, with 15 sites a nm² and nothing fitted to measurements, ran from the clean face for up to 100 cycles. Residues can go on building up for thousands, so even a growth that isn't marked as still changing may later fall, or stop. By-products never return, one with a metal, Si or B but no C or H leaves no faster than its vapour pressure in that functional allows (where it isn't also a reactant, and the calculated solids and 100 Pa of O2 can make it up; RPBE's is often many powers of ten above the others', and can give false etching), and the face keeps its structure. In a cycle, residues stay on top and block the face, and a solid that their chemical potentials favour is only noted. The precursor was also run by itself, on the steps that all its cycles on this face share, and once more with its metal's carbides, nitrides, oxides and phosphides free to grow and one atomic layer of the film within reach. Any carbon of its own can also become graphite, with no barrier, in a third such run, and in no other. In those three its own O, and its N except on a nitride, are crowded as its other fragments are. No other solid has a surface of its own, so the model can miss the growth of an oxide that ends a real window. The cycles ended sooner only where they repeated exactly, or were very slow to integrate. Any others are marked as still changing if their deposit varied by over 5% plus 0.005 atoms a nm² in the last 30, unless they swing. A swing's mean can depend on the time steps. Bare foreign adatoms that are under 1e-20 a site name no solid, unless the face also holds islands of them, or bare carbon chains.", "crowding": "A fragment's binding weakens as in DFT's layers of it, or of one with the same two or more atoms other than H, and steeply beyond the densest, which a small cell can make too sharp for a large ligand. Any other, and NH3, is raised by the layer's spreading pressure times its van der Waals footprint, and if it's volatile by at most its binding. Any attraction in DFT's layers is left out, unless single atoms gather into islands. A gas with a calculated vapour pressure counts as volatile above 1e-4 Pa, a sharp switch that can itself start or stop the growth. Only this cycle's own layers lend their curves, so another cycle on this face may crowd the same fragment differently. A molecule that may lie on top of the layer takes almost no room, so one that evaporates slowly can pile up past a layer. A metal complex's saddle is raised as its reactants are, and any other by the mean of its two sides. There are no hydrogen bonds between unlike species, so NH3 and H2O are hindered too much. In 5678 of our rev-vdW-DF2 calculations of a fragment or a saddle in a layer of another, made after this rule was chosen, the mean rise was 0.52 eV, and 0.80 eV by this rule, whose mean error was 0.50 eV (77% of the rises' mean size). 40% of those layers were of O, CO, Cl or F, and 75% on pure metals. A full layer can jam, since a step's products need their whole size in it, which can give a false lack of growth. Growth can be very sensitive to those sizes: making one residue 7% smaller cut one cycle's a hundredfold, and giving fragments that differ only in H their own sizes, in place of one, moved some onsets by over 200 K, in several functionals alike. The model also assumes that H crowds only H, that bare metal atoms crowd only each other, that a co-reactant's own O, N, halogen, Si, B, Al or Zn species crowd only each other (but for O beside a halide or oxide precursor), and that all the rest crowd each other. In DFT's layers those groups do crowd each other. The assumption stands in for a real layer's defects and for reactions on top of it, so the groups' amounts can add up to more than a real face holds. One further run has a single group. Where a layer was calculated in two cells, and its lone fragment binds more strongly in the wider one than in the narrower, that gain is left out, as is any smaller repulsion."}, "checks_against_measurements": ["This model missed our pass mark against published processes (70% of each outcome right, and temperatures within 50 K, better than guessing their median and 75% in order). So did an earlier version, whose cases guided its changes. It ran at its own doses, on flat faces, and is fitted to no case, but wasn't built blind to any. Growth counted, self-limited or not, at any temperature that the paper tried, unless one foreign solid stayed favoured. The figures are rev-vdW-DF2's. Its new cases are too few for a pass. Of 6 processes that grew the metal, it grew it in 3, but all of those are just old cases with one more dose. In 6 that grew an oxide or a nitride, it grew no metal, but nothing else either. For 7 precursors, its temperatures of decomposition were a mean 219 K from the published ones (42% of the absolute temperature; +162 K with its sign), or 120 K (23%; +40 K) if their carbon can become graphite, against 85 K for guessing their median. Many of the published ones are only upper bounds, and one is disputed. On the old cases, which are no test of the changes, it grew the metal in 19 of the 24 that did (RPBE in 4, and rev-vdW-DF2 in 2 if every adsorbate crowds every other), and wrongly in 3 of the 11 that didn't. It was off by 78 K (16%; +58 K) in 18 lowest reported temperatures of growth, against 47 K for guessing, and by 267 K (50%; +255 K) in 8 of decomposition, or 126 K (24%; +37 K) with graphite, against 86 K. Temperatures outside 50 to 650 °C count as those ends, and without graphite 9 of the 15 precursors didn't decompose below 650 °C. Most of the processes that grew the metal burn the ligands of Ru, Rh or Ir, and none confirms the model's growth from a chloride, or of a silicide or an aluminide.", "Against the tabulated enthalpies of 26 whole reactions of 12 precursors (halides, carbonyls and RuO₄), for each molecule of precursor, the mean absolute error was 1.57 eV (47% of the mean size) in rev-vdW-DF2, 1.59 (47%) in r²SCAN+rVV10, 1.94 (57%) in optB88-vdW and 1.76 (52%) in RPBE. Every one was too far uphill in every method, so the methods' spread doesn't show this error. VASP repeated three of them in all but RPBE, and was a further 0.05 to 0.36 eV uphill (2% to 13% of the error). In rev-vdW-DF2, 93 differences between them of over 0.3 eV (5.1 on average) were 15% off, and 95% had the right sign. So rev-vdW-DF2 missed our pass mark (0.5 eV and 15%). For 3 that burn two precursors' ligands, the mean absolute error was 5.53 eV (8.9% of the mean size) in rev-vdW-DF2, 4.46 (7.1%) in r²SCAN+rVV10, 5.67 (9.1%) in optB88-vdW and 4.88 (7.8%) in RPBE. So rev-vdW-DF2 missed our pass mark (the same).", "Against 15 barriers of small molecules on Ru, Rh, Ir and NiAl, derived from measurements (three are those of functionals that match molecular beams, one of them RPBE), the mean absolute error was 0.41 eV (46% of the mean size) in rev-vdW-DF2, 0.50 (55%) in r²SCAN+rVV10, 0.35 (39%) in optB88-vdW and 0.16 (18%) in RPBE. On average rev-vdW-DF2 put the 7 from the gas 0.56 eV (77%) too low, the 5 splittings on the surface 0.29 eV (31%) too low and the 3 recombinations 0.28 eV (22%) too high. In rev-vdW-DF2, 29 differences between them of over 0.2 eV (0.87 on average) were 58% off, and 86% had the right sign. So rev-vdW-DF2 missed our pass mark (0.2 eV and 25%, with differences under 50% off and 85% right in sign). RPBE met it. Trends between faces are barely tested. No measured case had a halogen, a precursor or a large ligand, or was on Mo or a silicide.", "Against 9 binding energies of H, O and small molecules on Ru, Rh and Ir, derived from measurements, the mean absolute error was 0.33 eV (29% of the mean size) in rev-vdW-DF2, 0.49 (43%) in r²SCAN+rVV10, 0.33 (29%) in optB88-vdW and 0.29 (25%) in RPBE. In rev-vdW-DF2, all of them were too strong. RPBE's error is mostly that of NH₃ and two alkanes, which it binds too weakly or not at all. In rev-vdW-DF2, 7 differences between them of over 0.2 eV (0.61 on average) were 25% off, and 100% had the right sign. So rev-vdW-DF2 missed our pass mark (0.2 eV and 25%, with differences under 50% off and 85% right in sign). Trends between faces are barely tested. No measured case had a halogen, a precursor or a large ligand, or was on Mo or a compound."], "this_network": {"fragments": 67, "steps": {"with a saddle": 84, "with no saddle on their lowest proposed path": 1, "with an estimated top": 1}, "layers": 8}, "how_steps_are_given": "Each functional's list is the reaction energy and the barrier (electronic, in eV), and log10 of the rate constant per second at 200, 300 and 400 °C. All are for the bare face, and count from reactants that lie apart, so crowding changes them. A rate is the constant times each reactant's coverage, and a landing's is for one site at its dose's pressure. The bonds and the prefactor are rev-vdW-DF2's, and the prefactor goes with the electronic barrier at 300 °C. The lists of fastest steps rank only scissions, chosen transfers and desorption, and not additions or most other reverse steps, which may be faster.", "cycle": {"simulation": "rev-vdW-DF2's at 400 °C", "outcome": "no growth of Rh, with solid C favoured", "route": "A closed route for one unit of film, which doesn't run at any useful rate. It's pieced together from the commonest steps in any of that simulation's cycles, with a preference for taking up a co-reactant and for ordinary by-products.", "net": {"reaction": "Rh(MeCp)(chd)(g) + 5/4 chd(g) → Rh(s) + 13/4 C6H6(g) + 11/4 H2(g)", "electronic energy, and free energy at 200, 300 and 400 °C with each gas at 1 bar, in eV": {"rev-vdW-DF2": [-0.59, -3.38, -3.84, -4.31], "r²SCAN+rVV10": [-0.3, -3.09, -3.55, -4.02], "optB88-vdW": [-0.82, -3.61, -4.08, -4.54], "RPBE": [-0.92, -3.71, -4.17, -4.64]}, "agreement": "The functionals agree on the sign at 300 °C, where they differ by up to 0.62 eV, or 16% of its mean size.", "by_other_methods": {"about": "Enthalpy at 298 K, partly from measurement. The gases and the solid's free atoms are in each method, in Gaussians, with rev-vdW-DF2's vibrations. The atoms condense by their elements' measured enthalpies of sublimation (CRC Handbook, 2000), and a compound forms from its elements in rev-vdW-DF2. It has no spin–orbit coupling, whose lowering of a heavy atom would put deposition further downhill. No rate or simulation uses it. Against the tabulated enthalpies of 12 reductions of gaseous halides and oxides by H₂, the mean absolute error was 0.46 eV (20% of the mean size) in ωB97M-V, 0.55 (23%) in ωB97M(2) and 0.35 (15%) in CCSD(T). So ωB97M-V missed our pass mark (0.5 eV and 15%). On the 26 reactions by which the slabs' methods were checked, the mean absolute error was 0.72 eV (21% of the mean size) in ωB97M-V, 0.85 (25%) in ωB97M(2) and 0.32 (9.4%) in CCSD(T). On the 3 that burn ligands, the mean absolute error was 1.68 eV (2.7% of the mean size) in ωB97M-V, 1.68 (2.7%) in ωB97M(2) and 0.32 (2.1%) in CCSD(T) (on the 1 that gave a value). No scored case had Rh or Ir.", "enthalpy_at_25_°C_eV": {"CCSD(T)": -0.57, "ωB97M-V": -1.13, "ωB97M(2)": -0.38}}}, "doses": [{"dose": "Rh(MeCp)(chd)", "sum": "Rh(MeCp)(chd)(g) → Rh(s) + C6H6(g) + CCHCHCHC* + 1/4 CCHCHC* + 11/4 H2(g)", "steps": [{"step": "Rh(MeCp)(chd)(g) → Rh(MeCp)(chd)*", "rev-vdW-DF2": [-1.35, 0.0, 3.7, 3.7, 3.6], "r²SCAN+rVV10": [-1.73, 0.0, 3.7, 3.7, 3.6], "optB88-vdW": [-1.36, 0.0, 3.7, 3.7, 3.6], "RPBE": [0.51, 0.51, -6.1, -5.1, -4.3]}, {"step": "Rh(MeCp)(chd)* → Rh(cyclo[C(CH2)CHCHCHCH])(chd)* + H*", "rev-vdW-DF2": [-2.24, 0.35, 10.3, 10.7, 11.1], "r²SCAN+rVV10": [-2.54, 0.31, 10.7, 11.1, 11.4], "optB88-vdW": [-2.16, 0.45, 9.2, 9.9, 10.3], "RPBE": [-1.04, 0.53, 8.4, 9.1, 9.7], "bonds_at_the_saddle": "C–H 1.43 Å", "log10_prefactor": 13.8}, {"step": "Rh(cyclo[C(CH2)CHCHCHCH])(chd)* → Rh(chd)* + cyclo[C(CH2)CHCHCHCH]*", "note": "Its lowest proposed path had no saddle. Any further barrier is the height of a pose on that path over the lowest one.", "rev-vdW-DF2": [-0.29, 0.21, 10.7, 11.1, 11.3], "r²SCAN+rVV10": [-0.23, 0.2, 10.8, 11.1, 11.4], "optB88-vdW": [-0.29, 0.21, 10.7, 11.1, 11.3], "RPBE": [-0.85, 0.18, 11.0, 11.3, 11.6], "log10_prefactor": 12.9}, {"step": "Rh(chd)* → Rh(cyclo[CH2CHCHCHCHCH])* + H*", "rev-vdW-DF2": [-0.45, 0.58, 6.8, 7.7, 8.3], "r²SCAN+rVV10": [-0.64, 0.51, 7.5, 8.3, 8.8], "optB88-vdW": [-0.33, 0.63, 6.2, 7.2, 7.9], "RPBE": [0.3, 1.04, 1.8, 3.5, 4.8], "bonds_at_the_saddle": "C–H 1.18 Å", "log10_prefactor": 12.7}, {"step": "Rh(cyclo[CH2CHCHCHCHCH])* → Rh* + cyclo[CH2CHCHCHCHCH]*", "note": "Its top is the highest of several saddles.", "rev-vdW-DF2": [-0.04, 0.8, 4.4, 5.8, 6.9], "r²SCAN+rVV10": [-0.05, 0.88, 3.5, 5.1, 6.2], "optB88-vdW": [-0.01, 0.79, 4.4, 5.9, 6.9], "RPBE": [0.1, 0.73, 5.1, 6.4, 7.3], "bonds_at_the_saddle": "Rh–C 2.10 Å", "log10_prefactor": 12.8}, {"step": "cyclo[CH2CHCHCHCHCH]* → C6H6* + H*", "rev-vdW-DF2": [-0.6, 0.34, 10.4, 10.8, 11.2], "r²SCAN+rVV10": [-0.66, 0.33, 10.4, 10.9, 11.2], "optB88-vdW": [-0.53, 0.43, 9.5, 10.1, 10.5], "RPBE": [-0.47, 0.44, 9.3, 10.0, 10.4], "bonds_at_the_saddle": "C–H 1.51 Å", "log10_prefactor": 13.8}, {"step": "cyclo[C(CH2)CHCHCHCH]* → cyclo[C(CH)CHCHCHCH]* + H*", "rev-vdW-DF2": [0.47, 0.96, 4.2, 5.7, 6.8], "r²SCAN+rVV10": [0.44, 0.96, 4.2, 5.7, 6.8], "optB88-vdW": [0.59, 1.08, 2.9, 4.7, 5.9], "RPBE": [0.59, 1.08, 2.9, 4.7, 5.9], "bonds_at_the_saddle": "C–H 1.65 Å", "log10_prefactor": 14.2}, {"step": "C6H6* → C6H6(g)", "rev-vdW-DF2": [2.39, 2.39, -7.8, -3.4, -0.4], "r²SCAN+rVV10": [2.81, 2.81, -12.3, -7.1, -3.5], "optB88-vdW": [2.21, 2.21, -5.9, -1.8, 1.0], "RPBE": [0.61, 0.61, 11.1, 12.2, 13.0], "log10_prefactor": 17.6}, {"step": "cyclo[C(CH)CHCHCHCH]* → cyclo[C(C)CHCHCHCH]* + H*", "rev-vdW-DF2": [-0.03, 0.57, 8.2, 9.1, 9.7], "r²SCAN+rVV10": [-0.13, 0.51, 8.8, 9.6, 10.1], "optB88-vdW": [0.06, 0.65, 7.3, 8.4, 9.1], "RPBE": [0.05, 0.63, 7.5, 8.5, 9.2], "bonds_at_the_saddle": "C–H 1.58 Å", "log10_prefactor": 14.1}, {"step": "cyclo[C(C)CHCHCHCH]* → cyclo[C(C)CCHCHCH]* + H*", "rev-vdW-DF2": [0.6, 1.14, 3.0, 4.9, 6.2], "r²SCAN+rVV10": [0.61, 1.19, 2.4, 4.4, 5.8], "optB88-vdW": [0.59, 1.13, 3.1, 5.0, 6.3], "RPBE": [0.45, 1.01, 4.3, 6.0, 7.2], "bonds_at_the_saddle": "C–H 1.63 Å", "log10_prefactor": 14.9}, {"step": "cyclo[C(C)CCHCHCH]* → CCHCHCHCC*", "rev-vdW-DF2": [-0.41, 0.73, 6.2, 7.6, 8.5], "r²SCAN+rVV10": [-0.42, 0.79, 5.5, 7.0, 8.0], "optB88-vdW": [-0.47, 0.71, 6.4, 7.7, 8.6], "RPBE": [-0.63, 0.57, 7.9, 9.0, 9.7], "bonds_at_the_saddle": "C–C 1.94 Å", "log10_prefactor": 13.9}, {"step": "CCHCHCHCC* → CCHCHCHC* + C*", "rev-vdW-DF2": [-0.44, 0.83, 4.7, 6.1, 7.1], "r²SCAN+rVV10": [-0.67, 0.8, 4.9, 6.3, 7.3], "optB88-vdW": [-0.29, 0.92, 3.7, 5.3, 6.4], "RPBE": [-0.06, 0.98, 3.0, 4.7, 6.0], "bonds_at_the_saddle": "C–C 1.97 Å", "log10_prefactor": 13.4}, {"step": "C* + H* → CH*", "times": "1/2", "rev-vdW-DF2": [-0.28, 0.74, 5.5, 6.9, 7.8], "r²SCAN+rVV10": [-0.17, 0.82, 4.7, 6.2, 7.3], "optB88-vdW": [-0.35, 0.74, 5.5, 6.9, 7.9], "RPBE": [-0.37, 0.73, 5.6, 7.0, 8.0], "bonds_at_the_saddle": "C–H 1.61 Å", "log10_prefactor": 13.4}, {"step": "2 H* → H2*, with no saddle by assumption", "times": "11/4", "note": "Many starts of H2* fell apart as they relaxed on the learned potential PET-MAD, so the simulation lets it split and rejoin with no saddle, beside any path that has one. DFT didn't test that.", "reaction_energy_eV": {"rev-vdW-DF2": 0.57, "r²SCAN+rVV10": 0.62, "optB88-vdW": 0.53, "RPBE": 0.53}}, {"step": "H2* → H2(g)", "times": "11/4", "rev-vdW-DF2": [0.47, 0.47, 9.4, 10.2, 10.7], "r²SCAN+rVV10": [0.65, 0.65, 7.4, 8.6, 9.3], "optB88-vdW": [0.39, 0.39, 10.3, 10.9, 11.3], "RPBE": [0.22, 0.22, 12.0, 12.3, 12.6], "log10_prefactor": 14.3}, {"step": "Rh* → Rh(s)", "reaction_energy_eV": {"rev-vdW-DF2": -1.55, "r²SCAN+rVV10": -1.62, "optB88-vdW": -1.47, "RPBE": -1.36}}, {"step": "CCHCHCCHC* → CCHCHC* + CHC*", "times": "1/4", "rev-vdW-DF2": [0.28, 1.46, -1.2, 1.5, 3.3], "r²SCAN+rVV10": [0.19, 1.47, -1.3, 1.4, 3.2], "optB88-vdW": [0.33, 1.51, -1.7, 1.0, 2.9], "RPBE": [0.28, 1.5, -1.6, 1.1, 3.0], "bonds_at_the_saddle": "C–C 1.95 Å", "log10_prefactor": 14.3}, {"step": "CHC* + CH* → CHCHC*", "times": "1/4", "rev-vdW-DF2": [0.07, 1.21, 0.1, 2.3, 3.9], "r²SCAN+rVV10": [0.16, 1.35, -1.4, 1.2, 2.9], "optB88-vdW": [0.0, 1.17, 0.5, 2.7, 4.2], "RPBE": [0.01, 1.19, 0.3, 2.5, 4.1], "bonds_at_the_saddle": "C–C 2.00 Å", "log10_prefactor": 13.0}, {"step": "CHCHC* + C* → CCHCHC*", "times": "1/4", "rev-vdW-DF2": [-0.54, 0.99, 2.3, 4.2, 5.5], "r²SCAN+rVV10": [-0.39, 1.15, 0.7, 2.8, 4.3], "optB88-vdW": [-0.56, 1.0, 2.2, 4.1, 5.4], "RPBE": [-0.59, 0.99, 2.4, 4.2, 5.5], "bonds_at_the_saddle": "C–C 2.08 Å", "log10_prefactor": 12.9}, {"step": "CCHCHC* + CH* → CHCCHCHC*", "times": "1/4", "rev-vdW-DF2": [0.42, 1.25, -0.3, 2.0, 3.7], "r²SCAN+rVV10": [0.61, 1.41, -2.0, 0.6, 2.5], "optB88-vdW": [0.27, 1.16, 0.6, 2.8, 4.4], "RPBE": [0.22, 1.1, 1.2, 3.3, 4.8], "bonds_at_the_saddle": "C–C 2.35 Å", "log10_prefactor": 13.0}, {"step": "CHCCHCHC* + C* → CCHCHCCHC*", "times": "1/4", "rev-vdW-DF2": [-0.24, 1.1, 1.0, 3.1, 4.5], "r²SCAN+rVV10": [-0.23, 1.2, -0.1, 2.2, 3.8], "optB88-vdW": [-0.16, 1.07, 1.3, 3.3, 4.7], "RPBE": [-0.08, 1.08, 1.2, 3.2, 4.7], "bonds_at_the_saddle": "C–C 2.15 Å", "log10_prefactor": 12.7}]}, {"dose": "chd", "sum": "5/4 chd(g) + CCHCHCHC* + 1/4 CCHCHC* → 9/4 C6H6(g)", "steps": [{"step": "chd(g) → chd*", "times": "5/4", "rev-vdW-DF2": [-2.4, 0.0, 5.0, 4.9, 4.9], "r²SCAN+rVV10": [-2.81, 0.0, 5.0, 4.9, 4.9], "optB88-vdW": [-2.3, 0.0, 5.0, 4.9, 4.9], "RPBE": [-0.7, 0.0, 5.0, 4.9, 4.9]}, {"step": "chd* → cyclo[CH2CHCHCHCHCH]* + H*", "times": "5/4", "rev-vdW-DF2": [-0.62, 0.29, 10.2, 10.7, 11.1], "r²SCAN+rVV10": [-0.73, 0.28, 10.3, 10.8, 11.1], "optB88-vdW": [-0.52, 0.32, 9.9, 10.4, 10.8], "RPBE": [-0.45, 0.31, 10.0, 10.5, 10.9], "bonds_at_the_saddle": "C–H 1.14 Å", "log10_prefactor": 13.3}, {"step": "cyclo[CH2CHCHCHCHCH]* → C6H6* + H*", "times": "5/4", "values": "as above"}, {"step": "CCHCHCHC* → CHCHCHC* + C*", "rev-vdW-DF2": [0.58, 1.68, -4.7, -1.6, 0.5], "r²SCAN+rVV10": [0.44, 1.68, -4.7, -1.7, 0.5], "optB88-vdW": [0.71, 1.69, -4.8, -1.8, 0.4], "RPBE": [0.76, 1.72, -5.2, -2.0, 0.2], "bonds_at_the_saddle": "C–C 2.31 Å", "log10_prefactor": 13.1}, {"step": "CHCHCHC* → CHCHC* + CH*", "times": "1/4", "rev-vdW-DF2": [0.0, 0.92, 3.6, 5.3, 6.4], "r²SCAN+rVV10": [-0.09, 0.96, 3.2, 4.9, 6.1], "optB88-vdW": [0.0, 0.94, 3.4, 5.1, 6.3], "RPBE": [-0.01, 0.94, 3.5, 5.1, 6.3], "bonds_at_the_saddle": "C–C 1.94 Å", "log10_prefactor": 13.4}, {"step": "CHCHCHC* → CCHCHC* + H*", "times": "3/4", "rev-vdW-DF2": [-0.25, 0.33, 10.8, 11.2, 11.5], "r²SCAN+rVV10": [-0.31, 0.3, 11.0, 11.4, 11.7], "optB88-vdW": [-0.21, 0.38, 10.2, 10.7, 11.1], "RPBE": [-0.23, 0.36, 10.4, 10.9, 11.3], "bonds_at_the_saddle": "C–H 1.57 Å", "log10_prefactor": 14.1}, {"step": "CHCHC* → CHC* + CH*", "times": "1/4", "rev-vdW-DF2": [-0.07, 1.14, 2.0, 4.1, 5.5], "r²SCAN+rVV10": [-0.16, 1.19, 1.5, 3.6, 5.1], "optB88-vdW": [0.0, 1.17, 1.7, 3.8, 5.2], "RPBE": [-0.01, 1.18, 1.6, 3.7, 5.2], "bonds_at_the_saddle": "C–C 2.00 Å", "log10_prefactor": 14.1}, {"step": "CCHCHC* + CHC* → CCHCHCCHC*", "times": "1/4", "rev-vdW-DF2": [-0.28, 1.18, 0.5, 2.7, 4.2], "r²SCAN+rVV10": [-0.19, 1.28, -0.6, 1.8, 3.5], "optB88-vdW": [-0.33, 1.18, 0.5, 2.7, 4.3], "RPBE": [-0.28, 1.21, 0.1, 2.4, 4.0], "bonds_at_the_saddle": "C–C 1.95 Å", "log10_prefactor": 13.1}, {"step": "C* + H* → CH*", "times": "1/4", "values": "as above"}, {"step": "CCHCHC* + CH* → CHCCHCHC*", "times": "3/4", "values": "as above"}, {"step": "CHCCHCHC* + C* → CCHCHCCHC*", "times": "3/4", "values": "as above"}, {"step": "CCHCHCCHC* + H* → CCHCHCHCHC*", "rev-vdW-DF2": [-0.15, 0.73, 5.9, 7.3, 8.2], "r²SCAN+rVV10": [-0.08, 0.88, 4.3, 6.0, 7.1], "optB88-vdW": [-0.28, 0.64, 6.8, 8.0, 8.9], "RPBE": [-0.29, 0.53, 8.0, 9.0, 9.7], "bonds_at_the_saddle": "C–H 1.54 Å", "log10_prefactor": 13.7}, {"step": "CCHCHCHCHC* → cyclo[CCCHCHCHCH]*", "rev-vdW-DF2": [0.56, 1.33, 0.2, 2.7, 4.5], "r²SCAN+rVV10": [0.77, 1.55, -2.1, 0.8, 2.9], "optB88-vdW": [0.36, 1.2, 1.7, 3.9, 5.5], "RPBE": [0.05, 0.85, 5.3, 6.9, 8.1], "bonds_at_the_saddle": "C–C 1.95 Å", "log10_prefactor": 14.4}, {"step": "cyclo[CCCHCHCHCH]* + H* → cyclo[CCHCHCHCHCH]*", "rev-vdW-DF2": [-0.38, 0.65, 6.0, 7.3, 8.1], "r²SCAN+rVV10": [-0.47, 0.68, 5.7, 7.0, 7.9], "optB88-vdW": [-0.28, 0.65, 6.0, 7.2, 8.1], "RPBE": [0.12, 0.68, 5.7, 7.0, 7.9], "bonds_at_the_saddle": "C–H 1.47 Å", "log10_prefactor": 13.0}, {"step": "cyclo[CCHCHCHCHCH]* + H* → C6H6*", "rev-vdW-DF2": [-0.63, 0.49, 8.0, 9.0, 9.6], "r²SCAN+rVV10": [-0.56, 0.54, 7.5, 8.5, 9.3], "optB88-vdW": [-0.72, 0.5, 8.0, 9.0, 9.6], "RPBE": [-0.7, 0.51, 7.9, 8.9, 9.6], "bonds_at_the_saddle": "C–H 1.72 Å", "log10_prefactor": 13.3}, {"step": "C6H6* → C6H6(g)", "times": "9/4", "values": "as above"}]}]}, "competing_reactions": {"fastest_steps_of_each_reactant_and_ligand": {"Rh(MeCp)(chd)*": [{"step": "Rh(MeCp)(chd)* → Rh(cyclo[C(CH2)CHCHCHCH])(chd)* + H*", "values": "as above"}, {"step": "Rh(MeCp)(chd)* → Rh(chd)* + (MeCp)*", "note": "Its top isn't a converged saddle, but is held where a learned potential's was.", "rev-vdW-DF2": [-2.11, 0.34, 8.5, 9.1, 9.5], "r²SCAN+rVV10": [-2.26, 0.36, 8.3, 8.9, 9.4], "optB88-vdW": [-2.11, 0.34, 8.5, 9.1, 9.6], "RPBE": [-1.68, 0.43, 7.6, 8.4, 8.9], "log10_prefactor": 12.1}, {"step": "Rh(MeCp)(chd)* → Rh(cyclo[CH2CHCHCHCHCH])(MeCp)* + H*", "rev-vdW-DF2": [-2.38, 0.72, 6.3, 7.4, 8.2], "r²SCAN+rVV10": [-2.69, 0.77, 5.7, 7.0, 7.8], "optB88-vdW": [-2.24, 0.74, 6.1, 7.3, 8.1], "RPBE": [-0.91, 0.61, 7.5, 8.4, 9.1], "bonds_at_the_saddle": "C–H 1.48 Å", "log10_prefactor": 13.8}, {"step": "Rh(MeCp)(chd)* → Rh(MeCp)(chd)(g)", "rev-vdW-DF2": [1.35, 1.35, 3.0, 5.4, 7.1], "r²SCAN+rVV10": [1.73, 1.73, -1.1, 2.1, 4.3], "optB88-vdW": [1.36, 1.36, 2.8, 5.3, 7.0], "RPBE": [-0.51, 0.0, 13.0, 13.1, 13.1], "log10_prefactor": 17.3}], "chd*": [{"step": "chd* → cyclo[CH2CHCHCHCHCH]* + H*", "values": "as above"}, {"step": "chd* → chd(g)", "rev-vdW-DF2": [2.4, 2.4, -7.2, -2.7, 0.4], "r²SCAN+rVV10": [2.81, 2.81, -11.5, -6.3, -2.7], "optB88-vdW": [2.3, 2.3, -6.1, -1.9, 1.1], "RPBE": [0.7, 0.7, 11.0, 12.2, 13.1], "log10_prefactor": 18.4}], "(MeCp)*": [{"step": "(MeCp)* → cyclo[C(CH2)CHCHCHCH]* + H*", "rev-vdW-DF2": [-0.42, 0.38, 10.3, 10.8, 11.2], "r²SCAN+rVV10": [-0.51, 0.34, 10.8, 11.2, 11.5], "optB88-vdW": [-0.34, 0.47, 9.3, 10.0, 10.5], "RPBE": [-0.21, 0.56, 8.4, 9.3, 9.8], "bonds_at_the_saddle": "C–H 1.42 Å", "log10_prefactor": 14.1}]}, "the_precursor_alone": {"about": "One dose and purge of the precursor on the clean face at 400 °C, in rev-vdW-DF2's simulation.", "gases_given_off_less_taken_up_per_nm2": {"H2(g)": 6.8, "Rh(MeCp)(chd)(g)": -1.7, "C6H6(g)": 0.38, "chd(g)": 0.0058}, "left_on_each_nm2": {"CCHCHC*": 2.4, "CCHCHCHC*": 1.7}, "one_of_its_routes": "Rh(MeCp)(chd)(g) → Rh(s) + C6H6(g) + CCHCHCHC* + 1/4 CCHCHC* + 11/4 H2(g)", "steps": [{"step": "Rh(MeCp)(chd)(g) → Rh(MeCp)(chd)*", "values": "as above"}, {"step": "Rh(MeCp)(chd)* → Rh(cyclo[C(CH2)CHCHCHCH])(chd)* + H*", "values": "as above"}, {"step": "Rh(cyclo[C(CH2)CHCHCHCH])(chd)* → Rh(chd)* + cyclo[C(CH2)CHCHCHCH]*", "values": "as above"}, {"step": "Rh(chd)* → Rh(cyclo[CH2CHCHCHCHCH])* + H*", "values": "as above"}, {"step": "Rh(cyclo[CH2CHCHCHCHCH])* → Rh* + cyclo[CH2CHCHCHCHCH]*", "values": "as above"}, {"step": "cyclo[CH2CHCHCHCHCH]* → C6H6* + H*", "values": "as above"}, {"step": "cyclo[C(CH2)CHCHCHCH]* → cyclo[C(CH)CHCHCHCH]* + H*", "values": "as above"}, {"step": "C6H6* → C6H6(g)", "values": "as above"}, {"step": "cyclo[C(CH)CHCHCHCH]* → cyclo[C(C)CHCHCHCH]* + H*", "values": "as above"}, {"step": "cyclo[C(C)CHCHCHCH]* → cyclo[C(C)CCHCHCH]* + H*", "values": "as above"}, {"step": "cyclo[C(C)CCHCHCH]* → CCHCHCHCC*", "values": "as above"}, {"step": "CCHCHCHCC* → CCHCHCHC* + C*", "values": "as above"}, {"step": "C* + H* → CH*", "times": "1/2", "values": "as above"}, {"step": "CH* + C* → CHC*", "times": "1/4", "rev-vdW-DF2": [0.45, 1.33, -1.1, 1.3, 3.1], "r²SCAN+rVV10": [0.57, 1.42, -2.1, 0.5, 2.4], "optB88-vdW": [0.45, 1.31, -1.0, 1.5, 3.2], "RPBE": [0.42, 1.3, -0.8, 1.6, 3.3], "bonds_at_the_saddle": "C–C 2.29 Å", "log10_prefactor": 13.0}, {"step": "CHC* + CH* → CHCHC*", "times": "1/4", "values": "as above"}, {"step": "CHCHC* + C* → CCHCHC*", "times": "1/4", "values": "as above"}, {"step": "2 H* → H2*, with no saddle by assumption", "times": "11/4", "values": "as above"}, {"step": "H2* → H2(g)", "times": "11/4", "values": "as above"}, {"step": "Rh* → Rh(s)", "values": "as above"}]}, "by_thermodynamics": {"about": "Each reactant's most favourable overall reaction by itself or with the film, whatever its rate, among the calculated solids and this network's gases, by rev-vdW-DF2's free energy at 300 °C.", "Rh(MeCp)(chd)": {"reaction": "Rh(MeCp)(chd)(g) → Rh(s) + 33/4 C(s) + 15/4 CH4(g)", "electronic energy, and free energy at 200, 300 and 400 °C with each gas at 1 bar, in eV": {"rev-vdW-DF2": [-4.95, -6.7, -7.03, -7.34], "r²SCAN+rVV10": [-5.11, -6.86, -7.19, -7.49], "optB88-vdW": [-5.15, -6.9, -7.22, -7.53], "RPBE": [-4.02, -5.77, -6.1, -6.41]}, "agreement": "The functionals agree on the sign at 300 °C, where they differ by up to 1.12 eV, or 16% of its mean size."}, "chd": {"reaction": "chd(g) → 4 C(s) + 2 CH4(g)", "electronic energy, and free energy at 200, 300 and 400 °C with each gas at 1 bar, in eV": {"rev-vdW-DF2": [-2.61, -3.19, -3.29, -3.38], "r²SCAN+rVV10": [-2.76, -3.33, -3.44, -3.53], "optB88-vdW": [-2.65, -3.22, -3.32, -3.42], "RPBE": [-2.14, -2.71, -2.81, -2.91]}, "agreement": "The functionals agree on the sign at 300 °C, where they differ by up to 0.63 eV, or 20% of its mean size."}}, "decomposition_in_the_gas": {"method": "Single points in Gaussian bases in our DFT code, on PBE0-D3(BJ) structures, for the single steps that a search with the learned potential OrbMol-v2 found likeliest. Saddles have transition-state theory's rates, and bonds that break without one a ceiling, from rejoining at every collision. The rates are for 10 Pa of the vapour in 100 Pa of N2, and are forward ones alone, so less is lost where the products rejoin. Surfaces, chains and routes of several steps aren't counted, and can be far faster. Against 5 measured rates of silanes' and aluminium alkyls' eliminations at high pressure, the rates were off by a mean factor of 18.1 in ωB97M-V, 19.8 in PBE0-D3(BJ) and 86.0 in r²SCAN-D4. As free-energy barriers, in ωB97M-V, 8 differences between them of over 0.2 eV (0.68 on average) were 29% off, and 100% had the right sign. So ωB97M-V missed our pass mark (tenfold, with differences under 50% off and 85% right in sign). No transition metal's rate was checked, nor the slowing at low pressure. These rates aren't in the simulation.", "Rh(MeCp)(chd)": {"fastest_at_400_°C": "Rh(MeCp)(chd) → Rh(MeCp) + chd", "doubts": ["A cyclic diene can pass its hydrogens to the metal and on to another ligand, or lose them as H2, in several steps, which the total lacks.", "Some of these results are doubtful; see the notes after them."], "log10 of a ceiling on the calculated channels' forward rate per second at 200, 300 and 400 °C": {"ωB97M-V": [-13.5, -7.5, -3.3], "PBE0-D3(BJ)": [-15.7, -9.3, -4.8], "r²SCAN-D4": [-18.0, -11.2, -6.4], "ωB97M(2)": [-20.7, -13.4, -8.3], "CCSD(T)": [-19.2, -12.2, -7.3]}, "notes_on_the_results": {"doubts": ["The fastest channel, Rh(MeCp)(chd) → Rh(MeCp) + chd, needs a change of spin, so its real rate may be lower by many powers of ten.", "ωB97M-V's energy of Rh(MeCp)(chd) → Rh(MeCp) + chd is 52 kJ/mol below CCSD(T)'s 373 (both electronic), so the main value is unsure."]}}, "chd": {"fastest_at_400_°C": "chd → cyclo[CH2CHCHCHCHCH] + H", "doubts": ["A molecule with a ring or a multiple bond often falls apart fastest by a shift of hydrogen, a retro-ene step or its ring's opening, which the total lacks."], "log10 of a ceiling on the calculated channels' forward rate per second at 200, 300 and 400 °C": {"ωB97M-V": [-17.9, -11.9, -7.6], "PBE0-D3(BJ)": [-15.8, -10.2, -6.2], "r²SCAN-D4": [-14.8, -9.3, -5.4], "ωB97M(2)": [-18.4, -12.3, -7.9], "CCSD(T)": [-18.5, -12.3, -8.0]}}}}, "simulated_growth": {"about": "Simulated every 25 °C. Growth is the metal's atoms a nm² in the last cycle, and counts from 0.15. It's unlimited, as in chemical vapour deposition, if it's over 30 or if a dose of the precursor by itself still deposits over a quarter as much after 200 to 1,900 s of it, on the shared steps, which lack any traps or routes that this cycle's add. That deposit may then still be changing, by tenfold or more. What one reactant deposits otherwise is named at about that share, and etching is a net loss of the metal. Such rates assume an endless supply of gas. Self-limited growth needn't be saturated, since the cycle may clear the residues that stop a reactant by itself. A window is where growth is self-limited, the metal's share of the deposit is within 9 at.% of the film's, the precursor doesn't go on depositing with its residues, and no foreign solid is named. One is named only if it's favoured at the end of every dose (in unlimited growth, of the precursor's), among the elements and the incomplete set of compounds, nearly all binary, that were calculated. The face also has to hold over one atom a nm² of each of its foreign elements, even if only in whole ligands, so a solid may be favoured within a window too. Of several, the one that gains most for each of its atoms is named, though another may be more stable. Where the cycles swing, and no solid passes that test in all of them, one that passes it in over half of them is named. All four functionals put every checked deposition from a halide, a carbonyl or RuO4 too far uphill, by about half of its enthalpy's mean size, so a lack of growth, or etching, may be false even where they agree.", "doubt": "The precursor's carbon has no sink in the model's main runs, so any that stays shuts the face, and limits the growth by assumption. A lack of deposition by the precursor alone, or a window's upper end, is therefore no sign that it's stable. In the other limit, if its carbon can also become graphite with no barrier, which may be too easy, the precursor alone first goes on depositing at 375 °C in rev-vdW-DF2. Only bare C atoms and chains become graphite, so any other fragments can jam the face, and delay that by over 100 K.", "rev-vdW-DF2": {"outcomes": {"50 to 650 °C": "no growth of Rh, with solid C favoured"}, "°C": [100, 150, 200, 250, 300, 350, 400], "Rh in a cycle": [0, 0, 0, 0, 0, 0, 0], "Rh from the precursor alone, with no sink for its carbon": [0, 0, 0, 0, 0, 0, 0], "Rh from the precursor alone, if its residues can form solids, and its carbon graphite, with no barrier": [0, 0, 0, 0, 0, 0, 2.4], "where_the_layer_swings_from_cycle_to_cycle_so_that_the_last_ones'_mean_is_given": "475 to 500 °C", "C left in broken ligands by its first dose": [17, 18, 19, 19, 19, 18, 18], "at_400_°C_where_the_cycles_give_no_growth": {"left_on_each_nm2": {"CCHCHCHC*": 2.1, "CCHCHC*": 2.0}, "most_limiting_step": "Rh(MeCp)(chd)* → Rh(cyclo[C(CH2)CHCHCHCH])(chd)* + H*, in the dose and purge of Rh(MeCp)(chd). Its barrier on the bare face is 0.35 eV. Made ten times faster both ways, it raises the growth a few cycles later from 2.7e-05 to 0.00024, the most of 18 tried that pile up no residue. Over the last 20 of 200 more cycles the mean growth is 0.00023 with that haste, and 2.7e-05 without."}}, "r²SCAN+rVV10": {"outcomes": {"50 to 650 °C": "no growth of Rh, with solid C favoured"}, "°C": [100, 150, 200, 250, 300, 350, 400], "Rh in a cycle": [0.0093, 0, 0, 0, 0, 0, 0], "Rh from the precursor alone, with no sink for its carbon": [0, 0, 0, 0, 0, 0, 0], "Rh from the precursor alone, if its residues can form solids, and its carbon graphite, with no barrier": [0.013, 0, 0, 0, 0, 0, 2.7], "still_changing_in_the_last_cycle": "100 °C", "where_the_layer_swings_from_cycle_to_cycle_so_that_the_last_ones'_mean_is_given": "500 to 525 °C", "C left in broken ligands by its first dose": [18, 18, 19, 19, 19, 19, 19], "at_400_°C_where_the_cycles_give_no_growth": {"left_on_each_nm2": {"CCHCHC*": 2.2, "CCHCHCHC*": 1.9}}}, "optB88-vdW": {"outcomes": {"50 to 575 °C": "no growth of Rh, with solid C favoured", "600 to 650 °C": "unlimited growth, with solid C favoured"}, "°C": [100, 150, 200, 250, 300, 350, 400], "Rh in a cycle": [0, 0, 0, 0, 0, 0.015, 0], "Rh from the precursor alone, with no sink for its carbon": [0, 0, 0, 0, 0, 0, 0], "Rh from the precursor alone, if its residues can form solids, and its carbon graphite, with no barrier": [0, 0, 0, 0, 0, 0.021, 2.7], "still_changing_in_the_last_cycle": "300 to 350 °C", "C left in broken ligands by its first dose": [16, 17, 19, 19, 19, 19, 18], "at_400_°C_where_the_cycles_give_no_growth": {"left_on_each_nm2": {"CCHCHCHC*": 3.4, "CCHCHC*": 0.48}, "most_limiting_step": "C6H6* → C6H6(g), in the dose and purge of chd. Its barrier on the bare face is 2.21 eV. Made ten times faster both ways, it raises the growth a few cycles later from 9.9e-06 to 0.028, the most of 26 tried that pile up no residue. Over the last 20 of 200 more cycles the mean growth is 0.028 with that haste, and 9.9e-06 without."}}, "RPBE": {"outcomes": {"50 to 250 °C": "no growth of Rh", "275 to 650 °C": "no growth of Rh, with solid C favoured"}, "°C": [100, 150, 200, 250, 300, 350, 400], "Rh in a cycle": [0, 0, 0, 0, 0, 0, 0], "Rh from the precursor alone, with no sink for its carbon": [0, 0, 0, 0, 0, 0, 0], "Rh from the precursor alone, if its residues can form solids, and its carbon graphite, with no barrier": [0, 0, 0, 0, 0, 0, 0], "C left in broken ligands by its first dose": [0, 0, 0, 0, 0, 0, 0], "at_400_°C_where_the_cycles_give_no_growth": {"left_on_each_nm2": {"C*": 1.2}, "most_limiting_step": "The face is still slowly filling with C, of which the doses remove less than they bring."}}, "rev-vdW-DF2, if every adsorbate crowds every other": {"50 to 650 °C": "no growth of Rh, with solid C favoured"}}, "one_simulated_cycle": {"about": "Cycle 100 of rev-vdW-DF2's simulation at 400 °C, on each nm². Only the largest amounts are given.", "doses": [{"dose": "Rh(MeCp)(chd)", "gases_given_off_less_taken_up": {}, "left_after_its_purge": {"CCHCHCHC*": 2.1, "CCHCHC*": 2.0}}, {"dose": "chd", "gases_given_off_less_taken_up": {"chd(g)": -7700, "C6H6(g)": 7700, "H2(g)": 7700}, "left_after_its_purge": {"CCHCHCHC*": 2.1, "CCHCHC*": 2.0}}]}, "simulated_window_up_to_400_°C": {"rev-vdW-DF2": "none", "r²SCAN+rVV10": "none", "optB88-vdW": "none", "RPBE": "none", "agreement": "No functional has one.", "rev-vdW-DF2, if every adsorbate crowds every other": "none"}}